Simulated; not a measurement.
{"formula": "C20H8O6", "space_group": "I4_1md", "property": "electric field gradients and quadrupole couplings", "method": {"name": "r²SCAN+rVV10", "program": "dft", "known_error": "In our tests on 74 crystals, 83 quadrupole couplings of various elements lay typically 10% from the measured ones, and within 25% four times in five, though small ones can be far off."}, "notes": ["The gradients are for atoms at rest. Vzz is the tensor's principal value of largest size. A coupling is the size of eQVzz/h, for the isotope's tabulated quadrupole moment Q (Stone, IAEA, INDC(NDS)-0833, 2021). A site's number counts its element's sites in the structure's order.", "Our tests had no ²H. Where water or a CH₃, NH₃ or NH₄ group turns, a measured coupling is an average, and can be far smaller."], "caution": "Some of these results are doubtful; see the notes after them.", "values": {"sites": {"C1": {"Vzz_1e21_V_per_m2": 3.35, "asymmetry": 0.49}, "C2": {"Vzz_1e21_V_per_m2": 2.43, "asymmetry": 0.99}, "C3": {"Vzz_1e21_V_per_m2": -1.77, "asymmetry": 0.1}, "C4": {"Vzz_1e21_V_per_m2": 4.34, "asymmetry": 0.15}, "C5": {"Vzz_1e21_V_per_m2": 3.65, "asymmetry": 0.46}, "C6": {"Vzz_1e21_V_per_m2": 2.62, "asymmetry": 0.82}, "C7": {"Vzz_1e21_V_per_m2": 4.34, "asymmetry": 0.13}, "H1": {"Vzz_1e21_V_per_m2": 2.89, "asymmetry": 0.06, "isotope": "2H", "quadrupole_coupling_size_MHz": 0.199, "highest_NQR_line_MHz": 0.152}, "H2": {"Vzz_1e21_V_per_m2": 2.76, "asymmetry": 0.01, "isotope": "2H", "quadrupole_coupling_size_MHz": 0.191, "highest_NQR_line_MHz": 0.143}, "H3": {"Vzz_1e21_V_per_m2": 2.66, "asymmetry": 0.04, "isotope": "2H", "quadrupole_coupling_size_MHz": 0.184, "highest_NQR_line_MHz": 0.14}, "O1": {"Vzz_1e21_V_per_m2": -18.8, "asymmetry": 0.33, "Vzz_axis": "along c", "isotope": "17O", "quadrupole_coupling_size_MHz": 11.6, "highest_NQR_line_MHz": 3.42}, "O2": {"Vzz_1e21_V_per_m2": -19.3, "asymmetry": 0.41, "Vzz_axis": "at 90° to its shortest bond (to C)", "isotope": "17O", "quadrupole_coupling_size_MHz": 12.0, "highest_NQR_line_MHz": 3.48}}}, "structure": {"cell": {"a": 10.635, "c": 12.569}, "sites": [["C", "8b", 0, 0.0629, 0], ["C", "8b", 0, 0.0631, 0.1985], ["C", "8b", 0, 0.1222, 0.3084], ["C", "8b", 0, 0.1363, 0.0995], ["C", "16c", 0.063, 0.1862, 0.717], ["C", "16c", 0.0633, 0.3876, 0.6139], ["C", "16c", 0.1356, 0.2922, 0.6716], ["H", "8b", 0, 0.1175, 0.9273], ["H", "8b", 0, 0.2243, 0.308], ["H", "16c", 0.1191, 0.1133, 0.7546], ["O", "8b", 0, 0.2513, 0.0988], ["O", "16c", 0.1991, 0.2492, 0.4357]], "relaxed_in": "r²SCAN+rVV10", "starting_structure": "a measured one from the Crystallography Open Database"}, "ground_state": {"method": "r²SCAN+rVV10", "program": "dft", "energy_above_hull_meV_per_atom": 374, "magnetic_order": "none"}, "notes_on_the_results": {"notes": ["By Löwdin's projections, O1's p orbital along the axis of Vzz holds 1.86 electrons, and the two across it 1.42 each on average; O2's p orbital along the axis of Vzz holds 1.86 electrons, and the two across it 1.41 each on average. These counts move charge from anions to cations, so they compare only between sites with like neighbours, and to about 0.03 electron. In our tests such counts followed large changes of a gradient, but not always those of about 10%.", "Where the asymmetry is near 1, Vzz's sign and axis say little.", "The remaining notes are on the crystal's structure and ground state.", "Its volume ends 5% smaller than in the measured structure from which it began. The calculation leaves out thermal and zero-point expansion.", "In our tests on crystals of molecules, so narrow a gap in r²SCAN+rVV10 was typically 25 to 40% narrower than HSE06's, which may itself be too narrow."]}, "run_times": {"this_property": ["r²SCAN+rVV10 single point with electric field gradients (68 atoms, 75 k-points): 44 s on 16 vCPUs (Intel Xeon).", "r²SCAN+rVV10 single point (68 atoms, 75 k-points): 37 s on 16 vCPUs (AMD EPYC).", "Together these used 22 vCPU-minutes."]}}